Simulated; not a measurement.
{"formula": "La6RuRh", "space_group": "R-3", "property": "relaxed structure and formation energy", "method": {"name": "r²SCAN", "program": "dft", "known_error": "On alloys and other crystals with few anions or none in our tests, it missed measured formation enthalpies by 0.05 eV per atom and volumes by 1.5% on average. Its competing phases and elements may have used any of our builds. Put on one zero, their energies agreed within 0.13 meV per atom in nine of ten, but about one magnetic run in fifty ended in another state."}, "notes": ["A learned potential took the relaxation's first steps, and DFT finished it. No distortion of lower symmetry was looked for, except any that an order of spins or orbitals brings, so the crystal may be unstable against one.", "The hull is built from a list of measured and predicted phases of these elements, in the same method. Most of those were relaxed by a learned potential and then loosely by DFT, which in a few left the potential's cell as it was.", "In our tests the cohesive energies of 22 transition metals missed by 0.4 eV per atom on average, and a compound carries its elements' errors in proportion.", "The states at the Fermi level are averaged over about 0.1 eV.", "The formation energy is relative to double hcp La, hcp Ru and fcc Rh.", "Our list of phases has no other structure of this formula, so none was compared."], "structure": {"cell": {"a": 6.946, "c": 20.124}, "sites": [["La", "18f", 0.0039, 0.336, 0.5843], ["Ru", "3a", 0, 0, 0], ["Rh", "3b", 0, 0, 0.5]], "relaxed_in": "r²SCAN", "before_relaxation": {"source": "a calculated one from the Alexandria database", "space_group": "R-3", "cell": {"a": 6.941, "c": 20.091}, "sites": [["La", "18f", 0.0012, 0.3361, 0.5843], ["Ru", "3a", 0, 0, 0], ["Rh", "3b", 0, 0, 0.5]]}}, "values": {"formation_energy_eV_per_atom": -0.316, "energy_above_hull_meV_per_atom": 70, "cohesive_energy_eV_per_atom": 4.73, "band_gap_eV": 0.0, "states_at_fermi_level_per_eV_per_atom": 0.94, "unenhanced_sommerfeld_coefficient_mJ_per_K2_per_mol_of_atoms": 2.21, "density_g_per_cm3": 6.15, "volume_Å3_per_atom": 35.03, "magnetic_order": "none", "dimensions_of_bonding": 3, "is_polar": false, "nearest_neighbours_Å": {"La–Ru": 2.83, "La–Rh": 2.87}, "neighbours": {"La": "1 Ru at 2.83 Å, 1 Rh at 2.87 Å (Ru–La–Rh 133°) and 12 La at 3.97 to 4.11 Å", "Ru": "6 La at 2.83 Å [octahedron]", "Rh": "6 La at 2.87 Å [octahedron]"}, "lowest_mixture_of_other_formulas": [{"formula": "La4Ru", "space_group": "I4_1/amd", "share_of_atoms": 0.521, "formation_energy_eV_per_atom": -0.244, "structure_is_from": "Alexandria"}, {"formula": "La7Rh3", "space_group": "P6_3mc", "share_of_atoms": 0.417, "formation_energy_eV_per_atom": -0.572, "structure_is_from": "the Materials Project"}, {"formula": "La2Ru", "space_group": "Pnma", "share_of_atoms": 0.062, "formation_energy_eV_per_atom": -0.319, "structure_is_from": "OQMD"}], "energy_above_that_mixture_meV_per_atom": 70}, "notes_on_the_results": {"notes": ["No lower state came from starting with parallel or opposed spins."]}, "run_times": {"relaxation_and_ground_state": ["The learned potential PET-MAD, first guess at the structure, which DFT may not use (8 atoms): 11 s on 4 vCPUs (Intel Xeon).", "r²SCAN single point, 11 runs (8 atoms): from 12 s (5×5×5 k-mesh, light settings) to 44 s (50 k-points, spin-polarised) on 4 vCPUs (AMD EPYC), summing to 5.0 min.", "r²SCAN single point, 5 runs (spin-polarised, light settings): from 14 s to 22 s (both of those: 8 atoms, 5×5×5 k-mesh) on 16 vCPUs (AMD EPYC), summing to 92 s.", "r²SCAN relaxation, 3 runs (8 atoms): from 11 s (196 k-points, 5 steps) to 18 s (7×7×7 k-mesh, 4 steps) on 16 vCPUs (AMD EPYC), summing to 43 s.", "r²SCAN single point with band energies (8 atoms, 196 k-points, bands at 138 k-points): 18 s on 16 vCPUs (AMD EPYC).", "Together these used 61 vCPU-minutes."]}}